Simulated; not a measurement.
{"material": "amorphous Ge₄₅Sb₁₁Se₂₉Te₁₅", "nominal_atomic_percent": {"Ge": 45.0, "Sb": 11.0, "Se": 29.0, "Te": 15.0}, "how_its_cells_were_made": "A learned potential (a NEP) cooled 6 melts of about 100 atoms (starting temperature 1200 K) at 0.7 K/ps, under 0.3 GPa, and another, PET-MAD, annealed them. VASP, in r²SCAN+rVV10 without spin, then relaxed each glass's atoms and volume at 0 K. The melts were cooled under a load, which was chosen to bring six trial glasses near their measured densities. So fast a quench leaves more disorder than a real glass has, and the composition may really crystallise or unmix.", "cell": "Number 4 of 6. One cell's values scatter about the glass's.", "atoms_in_the_cell": {"Ge": 46, "Sb": 12, "Se": 30, "Te": 15}, "structure": {"method": "A learned potential's quench, last relaxed in r²SCAN+rVV10 by our DFT code.", "cubic_cell_side_angstrom": 14.247, "positions_angstrom": {"Ge": [[11.2, 3.07, 12.33], [1.55, 3.34, 12.94], [9.99, 13.83, 12.38], [8.11, 6.7, 10.19], [2.36, 2.53, 10.72], [5.66, 6.39, 1.99], [4.97, 7.97, 10.53], [1.59, 8.41, 8.37], [10.73, 1.11, 1.27], [1.67, 12.84, 11.08], [12.61, 13.5, 13.25], [7.43, 9.04, 7.89], [11.75, 12.0, 4.84], [11.16, 9.99, 13.57], [4.43, 8.48, 2.81], [9.14, 4.06, 5.48], [8.59, 12.11, 2.05], [8.19, 1.96, 4.6], [11.93, 10.59, 7.92], [4.74, 4.42, 3.2], [9.03, 7.67, 5.18], [7.17, 0.74, 6.43], [0.98, 11.77, 8.88], [8.63, 2.08, 9.53], [13.4, 2.8, 13.56], [10.35, 6.92, 3.25], [4.97, 5.51, 13.98], [2.88, 11.56, 12.92], [0.21, 9.14, 2.8], [2.51, 4.22, 1.97], [7.83, 12.61, 9.42], [6.68, 6.38, 12.35], [0.74, 9.98, 5.14], [6.2, 12.75, 6.1], [8.17, 6.67, 1.78], [9.74, 5.06, 13.22], [3.33, 6.06, 10.84], [11.99, 8.58, 2.31], [2.54, 3.73, 5.88], [5.04, 10.79, 1.75], [0.7, 10.36, 0.64], [7.37, 9.42, 4.64], [6.59, 12.75, 13.2], [10.99, 3.48, 1.98], [0.98, 4.66, 7.67], [6.14, 2.32, 3.27]], "Sb": [[11.77, 3.78, 8.53], [5.39, 2.92, 13.27], [10.79, 9.72, 10.81], [2.38, 5.89, 13.34], [11.51, 4.58, 4.35], [2.45, 11.66, 6.44], [4.43, 12.27, 4.15], [7.16, 1.65, 0.89], [3.56, 1.32, 6.66], [0.72, 13.96, 5.83], [3.94, 0.84, 3.8], [10.31, 0.43, 3.9]], "Se": [[5.66, 13.69, 0.91], [13.41, 11.16, 13.12], [0.03, 0.19, 11.75], [2.13, 9.29, 13.27], [4.26, 5.24, 5.41], [7.8, 4.12, 11.95], [10.92, 12.3, 10.55], [5.17, 10.98, 12.46], [9.74, 8.09, 7.4], [9.21, 4.26, 7.93], [1.24, 6.3, 9.55], [5.15, 8.8, 5.18], [12.27, 7.92, 0.03], [4.12, 3.96, 9.96], [12.81, 4.59, 0.83], [12.67, 9.61, 5.74], [13.86, 12.78, 3.8], [8.68, 11.71, 13.76], [5.57, 12.18, 8.31], [3.39, 9.53, 9.35], [1.67, 7.87, 6.06], [7.43, 9.85, 2.23], [8.3, 7.57, 13.74], [10.93, 1.47, 10.47], [7.53, 5.79, 5.16], [8.71, 4.26, 1.3], [6.19, 6.87, 8.62], [5.8, 2.3, 7.57], [13.95, 9.69, 9.34], [9.01, 0.14, 7.88]], "Te": [[0.88, 3.34, 3.92], [11.81, 5.3, 10.92], [13.46, 0.81, 1.13], [11.23, 11.22, 2.23], [2.23, 12.43, 1.09], [12.05, 1.85, 5.56], [2.94, 1.93, 0.42], [7.16, 0.29, 11.38], [13.15, 13.24, 7.93], [13.01, 5.9, 7.07], [0.38, 2.48, 8.98], [2.04, 7.26, 2.76], [8.0, 9.54, 10.57], [8.5, 11.56, 5.63], [3.55, 0.25, 10.34]]}}, "density": {"method": "The volume that VASP's r²SCAN+rVV10 gave after the learned potential's quench.", "known_error": "It was about 4% under the measured density in 32 chalcogenide glasses and films.", "g_per_cm3": 5.22}, "thermal_conductivity": {"method": "Calculated by the harmonic theory of Allen and Feldman, in r²SCAN+rVV10 without spin, by our plane-wave PAW DFT code. That relaxed the cell's atoms again at its volume, to 0.003 eV/Å, and found its force constants by perturbation theory, at 300 eV and Γ. They were interpolated to 4×4×4 wavevectors, with the long-ranged forces of the Born charges. A mode's diffusivity sums its couplings to the others by the heat flux, and we gave that sum's delta function a Gaussian's standard deviation of 0.37 meV, which is four spacings of the lower half of the modes. The modes have Bose–Einstein statistics, and the structure is frozen at every temperature. Anharmonicity, the long free paths of sound waves, any electrons' heat and a film's interfaces are left out.", "known_error": "It usually reads low, and it failed its check on changes. For about 35 chalcogenide glasses and films at room temperature, it gave a median of about 0.75 of the measured value, and 0.6 to 1.15 for eight in ten. Most bulk selenides read about 0.7, as did Ge₂Sb₂Te₅, the best-measured film, while one laboratory's films and two Te-rich glasses mostly read high. It followed the changes among bulk Ge–Ga–Se glasses, but among like tellurides it did worse than assuming none. Other temperatures are unchecked, and many such glasses soften or crystallise below 600 K.", "at_300_k_w_per_m_k": 0.194, "along_x_y_and_z_at_300_k_w_per_m_k": [0.193, 0.185, 0.204], "by_temperature_w_per_m_k": {"100 K": 0.175, "150 K": 0.186, "200 K": 0.191, "250 K": 0.193, "300 K": 0.194, "400 K": 0.195, "500 K": 0.196, "600 K": 0.196}}, "dielectric_response": {"method": "Perturbation theory in r²SCAN+rVV10 by our DFT code, on one shifted k-point, with the ions' part from the harmonic modes at Γ. One soft mode can dominate that part in a cell.", "known_error": "These weren't checked against measurements, and defect levels in a quenched cell's gap can inflate them. In 99 chalcogenide cells the electronic constant was a median 6% above that of a method in VASP, and the static one 9%. In this cell, the program warned that the k-points may be too few for this response.", "electronic_dielectric_constant": 16.9, "static_dielectric_constant": 27.6, "mean_born_charges_e": {"Ge": 1.71, "Sb": 1.21, "Se": -2.28, "Te": -1.67}}, "run_times": ["r²SCAN+rVV10 relaxation, perturbation theory with a field and Allen–Feldman sums in our DFT code (103 atoms): 1,170 s on 16 vCPUs (AMD EPYC)."]}